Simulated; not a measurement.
{"formula": "Ca2NiPd3Sb4", "space_group": "P-4m2", "property": "plasma frequency and Fermi velocity", "method": {"name": "r²SCAN", "program": "The DFT code and BoltzTraP2 26.3.1", "known_error": "In our tests on 28 metals, its plasma frequencies missed the measured ones by 13% in the median and were mostly too high, most of all in the magnets Fe and FeSn, at 1.7 and 2.6 times the measured."}, "notes": ["BoltzTraP2 interpolated the bands from 234 irreducible k-points. The sums over the Fermi surface are at 300 K, without spin–orbit coupling. The plasma frequency is Drude's, unscreened. All electrons are taken to have one mean free path λ, which isn't calculated. Correlations that make electrons heavier are left out."], "structure": {"cell": {"a": 4.501, "c": 10.881}, "sites": [["Ca", "2g", 0, 0.5, 0.2311], ["Ni", "1a", 0, 0, 0], ["Pd", "1b", 0.5, 0.5, 0], ["Pd", "2g", 0, 0.5, 0.6375], ["Sb", "1c", 0.5, 0.5, 0.5], ["Sb", "1d", 0, 0, 0.5], ["Sb", "2g", 0, 0.5, 0.8766]], "relaxed_in": "r²SCAN", "starting_structure": "a calculated one from the Alexandria database"}, "values": {"plasma_frequency_eV": 3.92, "rms_fermi_velocity_1e5_m_per_s": 5.44, "resistivity_times_mean_free_path_1e-16_ohm_m2": 18.3, "lowest_plasma_frequency_eV": 3.36, "highest_plasma_frequency_eV": 4.17, "resistivity_times_mean_free_path_along_best_axis_1e-16_ohm_m2": 16.1, "resistivity_times_mean_free_path_along_worst_axis_1e-16_ohm_m2": 25.5}, "ground_state": {"method": "r²SCAN", "program": "dft", "energy_above_hull_meV_per_atom": 72, "magnetic_order": "none"}, "notes_on_the_results": {"notes": ["The plasma frequency is 4.17 eV in the ab plane and 3.36 along c, with a root mean square of 3.92. On their own k-mesh, these sums have 0.44 states per eV and atom at the Fermi level.", "The resistivity times λ is 16.1 × 10⁻¹⁶ Ω m² in the ab plane and 25.5 along c, with a harmonic mean of 18.3."]}, "run_times": {"this_property": ["r²SCAN single point with band energies (10 atoms, 196 k-points, bands at 42 k-points): 52 s on 4 vCPUs (Intel Xeon).", "r²SCAN single point with band energies, 4 runs (10 atoms, 196 k-points): from 23 s (bands at 105 k-points) to 69 s (bands at 320 k-points) on 16 vCPUs, summing to 2.9 min.", "BoltzTraP2, band interpolation and Boltzmann transport, 3 runs (10 atoms): from 4 s (5 bands, 105 irreducible k-points) to 5 s (6 bands, 234 irreducible k-points) on 4 vCPUs (AMD EPYC), summing to 14 s.", "Together these used 51 vCPU-minutes."]}}